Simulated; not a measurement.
{"formula": "GaAl3N4", "space_group": "Pmn2_1", "property": "point defect", "of": {"defect": "Mg on Al's site", "site": ["Al", "4b", 0.2499, 0.3339, 0.4995]}, "method": {"name": "HSE06 supercell at one k-point, with the atoms held where r²SCAN left them after a search in PBEsol, and corrected for its size", "program": "VASP 6.6.1, with our DFT code for the band gap and the permittivities, and pydefect 0.10.1 for the correction", "known_error": "Only two deep acceptors' levels were checked, which were 0.06 and 0.13 eV deeper than measured; it binds localised holes less deeply than our study in r²SCAN, by up to 2 eV in the widest gaps."}, "notes": ["Only the nearest neighbours are listed, so longer bonds may be left out.", "The remaining notes are on the crystal's structure and ground state.", "The gap in r²SCAN is typically 20 to 30% too narrow, by our tests."], "caution": "Some of these results are doubtful; see the notes after them.", "values": {"host_band_gap_eV": 4.96, "stable_charges": [0, -1], "further_charges_may_be_stable": true, "transition_levels": [{"charges": "0/-1", "above_valence_band_eV": null, "below_conduction_band_eV": null}]}, "structure": {"cell": {"a": 6.248, "b": 5.41, "c": 5.039}, "sites": [["Ga", "2a", 0, 0.1661, 0], ["Al", "2a", 0, 0.8314, 0.4996], ["Al", "4b", 0.2499, 0.3339, 0.4995], ["N", "2a", 0, 0.1651, 0.3899], ["N", "2a", 0, 0.8248, 0.876], ["N", "4b", 0.2444, 0.6631, 0.3758]], "relaxed_in": "r²SCAN", "starting_structure": "a calculated one from the Alexandria database"}, "ground_state": {"method": "r²SCAN", "program": "our DFT code", "energy_above_hull_meV_per_atom": 2, "magnetic_order": "none"}, "notes_on_the_results": {"notes": ["Charges from +1 to −1 were calculated, in a supercell of 64 atoms whose images lie 9.7 Å apart. There, at one mean-value k-point, away from Γ, VASP relaxed eight defect structures with PBEsol, and then, with r²SCAN, the best at each charge that the defect held. A relaxation stops, often at its first step in the second functional, once it is predicted to gain under 4 meV more in the first or 8 meV in the second, and that gain is counted. One that runs out of steps may have up to 50 meV left. The size correction (after Kumagai and Oba) uses a static permittivity of 8.1 to 9.4 by axis. Of two sites it is on the one that is lowest at a charge of −1, by 0.06 eV in PBEsol. Its other charges were started only there, and on another site its levels may differ.", "VASP then ran HSE06 on two of the defect's structures and on the perfect cell, with the atoms held. Those are the states that were stable in r²SCAN or might become so, and the hybrid hasn't tested any other charge. The valence-band top is the perfect cell's highest level, moved by r²SCAN's step from its k-point to the true top, and the gap of 5.0 eV is HSE06's by our DFT code.", "As the Fermi level rises through the gap, the defect's charge goes from 0 to −1. (0/−1) isn't settled: at a charge of 0, the study in r²SCAN, with self-interaction taken out, traps its hole, and the hybrid binds it less than that study does, and by under 0.6 eV if at all, on a structure from that study. It isn't known whether the defect can turn positive.", "Counting from the valence-band top, the study from r²SCAN's energies, in the same gap, has (0/−1) at 0.91 eV. That study's energy at a charge of 0 isn't plain r²SCAN's, whose self-interaction tends to spread a carrier. The trapped hole's energy is taken from its orbital, as calculated in the same structure without that carrier.", "At a charge of −1, it has 4 N at 2.02 Å, where Al had 4 N at 1.89 Å.", "With self-interaction taken out, the study in r²SCAN traps a hole 0.91 eV from the valence-band top, at a charge of 0. Methods can differ by half an eV or more on such a carrier, even on one structure.", "These further numbers aren't settled. A state at a charge of 0 isn't counted, since a carrier is bound less than in r²SCAN with its self-interaction taken out. If it is counted, then by HSE06's own states, at 0 and −1, (0/−1) lies 0.58 eV above the valence-band top.", "No starting structure put a second hole into the first one's distortion, so a state with two may lie lower than any here, which would deepen its level or add one.", "HSE06 often makes so wide a gap too narrow, by a few tenths of an eV or, in the widest, by over 2 eV, so levels may lie further from one edge or both than is given, and one just inside the true gap may be missed."]}, "run_times": {"this_property": ["Our DFT code, r²SCAN single point (16 atoms, 54 k-points): 5 s on 4 vCPUs (AMD EPYC).", "Our DFT code, HSE06 single point (16 atoms, 36 k-points): 19 s on 16 vCPUs (AMD EPYC).", "Our DFT code, r²SCAN single point with band energies (16 atoms, 108 k-points, bands at 4 k-points): 7 s on 4 vCPUs (AMD EPYC).", "Our DFT code, r²SCAN DFPT Γ-point phonons, permittivity and Born charges with their ground state (16 atoms, 54 k-points, further k-points of its own for the field's response): 25 s on 16 vCPUs (AMD EPYC).", "pydefect, finite-size charge corrections, 11 runs: 2 to 3 s each on 4 vCPUs (AMD EPYC), summing to 27 s.", "Its runs, timed or not, include those on the perfect crystal, and the semilocal search for the defect's structures."]}}